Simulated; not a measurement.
{"formula": "Sr5CaSe6", "space_group": "C2/m", "property": "large polarons", "method": {"name": "r²SCAN+rVV10, by Fröhlich's model and Feynman's solution of it, from the band masses, the Born charges and the vibrations at Γ, with the response to a field in r²SCAN", "program": "dft", "known_error": "In our tests on six simple semiconductors and halides, the electrons' coupling lay within 20% of the value that follows from measurements in five (listed by Devreese, arXiv:cond-mat/0004497) and was half of it in CuCl (whose measured phonon we took from memory), and holes, edges of d or f bands and compounds of Pb, Bi or Po weren't tested."}, "notes": ["Spin–orbit coupling is left out. Where an edge is made of the levels of Se, other than s levels, it can change that carrier's mass severalfold, and the other values change with the mass.", "Masses are in electron masses, at the polar phonons' energy from each band edge, and α is the Fröhlich coupling. The model leaves out short-range forces, which can trap a carrier whatever its α.", "Here k is in the reciprocal vectors of the cell that is given.", "The remaining notes are on the crystal's structure and ground state.", "The gap in r²SCAN+rVV10 is typically 20 to 30% too narrow, by our tests."], "caution": "Some of these results are doubtful; see the notes after them.", "structure": {"cell": {"a": 7.581, "b": 13.13, "c": 7.579, "beta": 109.49}, "sites": [["Sr", "2a", 0, 0, 0], ["Sr", "4g", 0, 0.3324, 0], ["Sr", "4h", 0, 0.1665, 0.5], ["Ca", "2d", 0, 0.5, 0.5], ["Se", "4i", 0.256, 0, 0.7455], ["Se", "8j", 0.2449, 0.3369, 0.7457]], "relaxed_in": "r²SCAN+rVV10", "starting_structure": "a calculated one from the Alexandria database"}, "values": {"electron_frohlich_coupling": null, "electron_polaron_binding_meV": null, "electron_polaron_mass_m_e": null, "hole_frohlich_coupling": 2.1, "hole_polaron_binding_meV": 57, "hole_polaron_mass_m_e": 1.2, "mean_longitudinal_polar_phonon_meV": 27}, "ground_state": {"method": "r²SCAN+rVV10", "program": "dft", "energy_above_hull_meV_per_atom": 8, "magnetic_order": "none"}, "notes_on_the_results": {"notes": ["ε∞ is 4.78 and ε₀ is 10.4, and 1/ε∞ − 1/ε₀, as a mean over directions, is 0.113. The longitudinal polar modes that screen most lie at about 27 meV.", "Electrons, at the zone-boundary point k = (0, 1, 0): the conductivity mass is 0.39, and α uses ⟨√m⟩² = 0.43. Summed over the polar modes, α is 1.68, and with a mean phonon of 26 meV the length √(ħ/2mω) is 18.3 Å. The polaron is bound by 45.5 meV, and its mass is 0.55. With the band's anisotropy, the coupling is taken to add to the polaron's mass as α = 1.89 would in a round band. By direction and band, the masses run from about 0.29 to 1.2 or more, so one mass stands for them only roughly. None of these numbers for the electrons counts as a value, since in r²SCAN+rVV10 another valley at the zone-boundary point k = (0.5, 0.5, −0.5), or a flat stretch of the band, lies within 0.05 eV of their edge, and the model leaves that out.", "Holes, at Γ: the conductivity mass is 0.79, and α uses ⟨√m⟩² = 0.67, over 3 bands. Summed over the polar modes, α is 2.10, and with a mean phonon of 27 meV the length √(ħ/2mω) is 14.7 Å. The polaron is bound by 57.2 meV, and its mass is 1.2. The bands' mixing, which is left out, would make the polaron heavier. By direction and band, the masses run from about 0.21 to 1.2 or more, so one mass stands for them only roughly."]}, "run_times": {"this_property": ["r²SCAN+rVV10 finite-difference Γ-point phonons with their ground state (12 atoms, 3×3×3 k-mesh): 65 s on 16 vCPUs (AMD EPYC).", "r²SCAN DFPT permittivity and Born charges with their ground state (12 atoms, 3×3×3 k-mesh, further k-points of its own for the field's response): 40 s on 16 vCPUs (AMD EPYC).", "r²SCAN+rVV10 single point with band energies, 2 runs (12 atoms, 3×3×3 k-mesh, bands at 105 k-points): 18 s each on 16 vCPUs (AMD EPYC).", "r²SCAN+rVV10 single point with band energies, 2 runs (12 atoms, 3×3×3 k-mesh, bands at 8 k-points): 12 to 14 s each on 4 vCPUs (AMD EPYC).", "Together these used 39 vCPU-minutes."]}}